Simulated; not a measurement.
{"formula": "HfZrAuC", "space_group": "R3m", "property": "Bader charges", "method": {"name": "r²SCAN, with Bader's analysis of the density", "program": "our DFT code", "known_error": "In our tests on over 100 crystals, our DFT code's and VASP's mean charges of an element differed by 0.01 e in the median, and by about 0.3 e at most, in perchlorates, where our DFT code's match a calculation with all the electrons."}, "notes": ["A Bader charge is not an oxidation state: in a salt it's usually smaller, and in an alloy it also counts how the atoms share the space.", "Our own script averages the atoms' charges, and gives any maximum of the density on a bond between two like atoms of a non-metal or metalloid to those atoms.", "Electrons between the atoms, as in an electride, count as an atom's unless the density has a maximum there.", "The values leave out spin–orbit coupling.", "The remaining notes are on the crystal's structure and ground state.", "r²SCAN can give a metal moments that are too large, or that the real one lacks, and can choose the wrong order."], "structure": {"cell": {"a": 3.301, "c": 21.258}, "sites": [["Hf", "3a", 0, 0, 0], ["Zr", "3a", 0, 0, 0.2133], ["Au", "3a", 0, 0, 0.4384], ["C", "3a", 0, 0, 0.61]], "relaxed_in": "r²SCAN", "starting_structure": "a calculated one from the Alexandria database"}, "values": {"mean_charges_e": {"Hf": 1.83, "Zr": 1.61, "Au": -1.25, "C": -2.2}, "mean_basin_volumes_Å3": {"Hf": 12.8, "Zr": 14.2, "Au": 25.8, "C": 14.1}}, "ground_state": {"method": "r²SCAN", "program": "our DFT code", "energy_above_hull_meV_per_atom": 104, "magnetic_order": "ferromagnetic"}, "run_times": {"this_property": ["Our DFT code, r²SCAN single point with Bader charges (4 atoms, 3,200 k-points, spin-polarised): 66 s on 16 vCPUs (Intel Xeon)."]}}